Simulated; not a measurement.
{"formula": "WOF3", "space_group": "P2_12_12_1", "property": "relaxed structure and formation energy", "method": {"name": "r²SCAN+U (U = 3 eV on W)", "program": "dft", "known_error": "On oxides and halides with a U in our tests, it missed measured formation enthalpies by 0.03 eV per atom and volumes by 1% on average. Its competing phases and elements may have used one too. Put on one zero, their energies agreed within 0.13 meV per atom in nine of ten, but about one magnetic run in fifty ended in another state."}, "notes": ["A learned potential took the relaxation's first steps, and DFT finished it. No distortion of lower symmetry was looked for, except any that an order of spins or orbitals brings, so the crystal may be unstable against one.", "The values with spin–orbit coupling rest on a further run, with no atom moved and the spins started along c. All the others leave it out.", "The hull is built from a list of measured and predicted phases of these elements, in the same method. Most of those were relaxed by a learned potential and then loosely by DFT, which in a few left the potential's cell as it was.", "The energies of the metals with a U, and of O₂, F₂ and Cl₂, each have a shift that is fitted to measured formation enthalpies.", "In our tests on fluorides of Cr and Co, the method favoured the metal's higher valence by about 0.2 eV per metal atom, which bears on the energy above the hull.", "A label such as F1 counts that element's sites, in the structure's order.", "The formation energy is relative to W's fitted energy, O₂'s fitted energy and F₂'s fitted energy.", "The formation energy isn't corrected for spin–orbit coupling.", "The gap in r²SCAN+U may be too narrow, but a U on Mo or W can also open a gap in a crystal that is really a metal.", "The magnetic orders were compared without spin–orbit coupling, which is strong on W, and can change which is lowest.", "r²SCAN+U can choose the wrong magnetic order, or give one to a crystal that really has none.", "A U can give moments to a compound with one d electron that really has none, as it does the metal SrVO₃, and VO₂, whose ions really pair."], "caution": "Some of these results are doubtful; see the notes after them.", "structure": {"cell": {"a": 5.103, "b": 5.555, "c": 9.226}, "sites": [["W", "4a", 0.1521, 0.1272, 0.1424], ["O", "4a", 0.0152, 0.3785, 0.2418], ["F", "4a", 0.0286, 0.8982, 0.7407], ["F", "4a", 0.1712, 0.6448, 0.4978], ["F", "4a", 0.2394, 0.1052, 0.5097]], "relaxed_in": "r²SCAN+U (U = 3 eV on W)", "before_relaxation": {"source": "a calculated one from the Materials Project", "space_group": "P2_12_12_1", "cell": {"a": 4.97, "b": 5.548, "c": 9.164}, "sites": [["W", "4a", 0.1513, 0.1113, 0.143], ["O", "4a", 0.0114, 0.3727, 0.248], ["F", "4a", 0.0196, 0.8937, 0.7421], ["F", "4a", 0.1636, 0.6452, 0.5012], ["F", "4a", 0.2121, 0.1081, 0.5042]]}}, "values": {"formation_energy_eV_per_atom": -2.597, "energy_above_hull_meV_per_atom": 0, "band_gap_eV": 1.35, "gap_is_direct": true, "least_direct_gap_eV": 1.35, "density_g_per_cm3": 6.52, "volume_Å3_per_atom": 13.08, "magnetic_order": "antiferromagnetic", "kind_of_order_is_decided_in_this_method": true, "net_moment_μB_per_formula_unit": 0.0, "band_gap_with_spin_orbit_eV": 1.32, "dimensions_of_bonding": 3, "is_polar": false, "nearest_neighbours_Å": {"W–O": 1.81, "W–F": 1.86}, "neighbours": {"W": "2 O at 1.81 and 1.94 Å and 4 F at 1.86 to 2.10 Å [WO₂F₄ octahedron, uneven bonds, angles 82 to 99°]", "O": "2 W at 1.81 and 1.94 Å (175° apart)", "F1": "1 W at 1.87 Å", "F2": "2 W at 2.05 and 2.10 Å (141° apart)", "F3": "1 W at 1.86 Å"}, "shortest_distances_of_other_pairs_Å": {"W–W": 3.75}, "lowest_mixture_of_other_formulas": [{"formula": "WO2F2", "space_group": "Cmcm", "share_of_atoms": 0.5, "formation_energy_eV_per_atom": -2.517, "structure_is_from": "the Materials Project"}, {"formula": "WF3", "space_group": "R-3c", "share_of_atoms": 0.267, "formation_energy_eV_per_atom": -2.493, "structure_is_from": "our own calculations"}, {"formula": "WF6", "space_group": "Pnma", "share_of_atoms": 0.233, "formation_energy_eV_per_atom": -2.807, "structure_is_from": "the Materials Project"}], "energy_above_that_mixture_meV_per_atom": -19}, "notes_on_the_results": {"notes": ["Through its 2 O and 4 F, W shares corners with 4 W (W–O/F–W 141 to 175°).", "Another structure of this formula, one built by analogy with a form of MoOF₃, in space group C222_1, lies 1 meV per atom above the crystal, which counts as a tie, and has nearly the same volume.", "Occupations of the d shells' natural orbitals, out of 1 for each spin, with U = 3 eV on W: W, majority 0.94, 0.38, 0.35, 0.29, 0.28 and minority 0.33, 0.29, 0.25 × 2, 0.17.", "The electrons with a U may settle in several states, and this is the lowest that a search found in this cell.", "The band gap is direct, at the zone-boundary point k = (0, 0, 0.5). Here k is in the reciprocal axes of the conventional cell."]}, "run_times": {"relaxation_and_ground_state": ["The learned potential PET-MAD, first guess at the structure, which DFT may not use (20 atoms): 14 s on 4 vCPUs (AMD EPYC).", "r²SCAN+U single point, 7 runs (20 atoms): from 18 s (24 k-points, spin-polarised, light settings) to 36 s (80 k-points, spin-polarised, light settings) on 4 vCPUs (AMD EPYC), summing to 3.0 min.", "r²SCAN+U single point, 18 runs (spin-polarised): from 13 s (20 atoms, 72 k-points, light settings) to 69 s (40 atoms, 84 k-points) on 16 vCPUs (AMD EPYC), summing to 7.8 min.", "r²SCAN+U search for the lowest filling of the orbitals, 2 runs (20 atoms, 12 k-points, spin-polarised, light settings): 21 s to 5.1 min each on 4 vCPUs (AMD EPYC).", "r²SCAN+U relaxation, 2 runs (spin-polarised): 38 s (20 atoms, 72 k-points, 10 steps) and 48 s (40 atoms, 24 k-points, 7 steps) on 16 vCPUs (AMD EPYC).", "r²SCAN+U single point with band energies, 3 runs (20 atoms, spin-polarised): from 13 s (24 k-points, bands at 17 k-points) to 45 s (168 k-points, bands at 89 k-points) on 16 vCPUs (AMD EPYC), summing to 83 s.", "r²SCAN+U+SOC single point with band energies (20 atoms, 24 k-points, bands at 17 k-points): 68 s on 16 vCPUs (AMD EPYC).", "Together these used 3.7 vCPU-hours."]}}